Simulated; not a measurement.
{"formula": "LiB6O9F", "space_group": "Pna2_1", "property": "elastic stiffness", "method": {"name": "r²SCAN, from the stresses under strains of about 1% with the atoms relaxed, at 0 K", "program": "dft", "known_error": "In our tests of r²SCAN on semiconductors and insulators without moments, the bulk modulus was typically 6% from the measured one (167 crystals), and the shear modulus 4%, mostly too high (57)."}, "notes": ["The constants are the independent ones, in Voigt's notation, with x along a and y in the plane of a and b.", "The first three moduli are a polycrystal's, as Hill's means of Reuss's and Voigt's bounds, and they give the sound speeds and the Debye temperature. The hydrostatic bulk modulus is a single crystal's, in the limit of zero pressure. The minimum conductivity is Cahill's estimate of what vibrations alone would carry in the same solid fully disordered, at high temperature, and isn't the crystal's.", "An elastically stable crystal can still have unstable vibrations.", "The remaining notes are on the crystal's structure and ground state.", "The gap in r²SCAN is typically 20 to 30% too narrow, by our tests."], "caution": "Some of these results are doubtful; see the notes after them.", "structure": {"cell": {"a": 7.62, "b": 8.536, "c": 10.854}, "sites": [["Li", "4a", 0.2364, 0.1978, 0.0005], ["B", "4a", 0.043, 0.4028, 0.167], ["B", "4a", 0.051, 0.6562, 0.2597], ["B", "4a", 0.0627, 0.1497, 0.2586], ["B", "4a", 0.0992, 0.9123, 0.3783], ["B", "4a", 0.1283, 0.8951, 0.9271], ["B", "4a", 0.1354, 0.3914, 0.5876], ["O", "4a", 0.0625, 0.7954, 0.8393], ["O", "4a", 0.0677, 0.0442, 0.9374], ["O", "4a", 0.0647, 0.2906, 0.672], ["O", "4a", 0.0836, 0.5479, 0.5847], ["O", "4a", 0.101, 0.2495, 0.1613], ["O", "4a", 0.1066, 0.745, 0.3535], ["O", "4a", 0.1105, 0.5027, 0.2524], ["O", "4a", 0.1383, 0.0083, 0.2713], ["O", "4a", 0.2486, 0.3328, 0.5042], ["F", "4a", 0.2359, 0.9302, 0.4694]], "relaxed_in": "r²SCAN", "starting_structure": "a calculated one from the Materials Project"}, "values": {"bulk_modulus_GPa": 33.3, "shear_modulus_GPa": 21.1, "young_modulus_GPa": 52.3, "poisson_ratio": 0.24, "elastically_stable": true, "elastic_constants_GPa": {"C11": 42.3, "C12": 3.6, "C13": 35.3, "C22": 96.1, "C23": 24.2, "C33": 56.9, "C44": 21.9, "C55": 41.5, "C66": 23.1}, "density_g_per_cm3": 2.21, "hydrostatic_bulk_modulus_GPa": 30.9, "bulk_modulus_bounds_GPa": [30.9, 35.7], "shear_modulus_bounds_GPa": [16.1, 26.1], "universal_anisotropy_index": 3.3, "bulk_over_shear_modulus": 1.58, "young_moduli_along_x_y_z_GPa": [18.9, 79.4, 22.8], "linear_compressibilities_along_x_y_z_per_TPa": [24.2, 9.91, -1.62], "longitudinal_sound_speed_km_per_s": 5.27, "transverse_sound_speed_km_per_s": 3.09, "mean_sound_speed_km_per_s": 3.43, "debye_temperature_K": 468, "minimum_lattice_thermal_conductivity_W_per_m_K": 1.3}, "ground_state": {"method": "r²SCAN", "program": "dft", "energy_above_hull_meV_per_atom": 0, "magnetic_order": "none"}, "notes_on_the_results": {"notes": ["The crystal is so anisotropic that its polycrystal's shear modulus, and what follows from that, is only a rough guide."]}, "run_times": {"this_property": ["r²SCAN relaxation in a fixed cell for the elastic constants, 7 runs (68 atoms, 36 k-points): from 45 s to 94 s (both of those: 6 steps) on 16 vCPUs, summing to 7.5 min."]}}